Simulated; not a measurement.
{"formula": "NaCuHfS3", "space_group": "Cmcm", "property": "orbital make-up of the electronic states", "method": {"name": "r²SCAN, with Löwdin's projections of the states", "program": "our DFT code", "known_error": "In our tests on 61 crystals, our DFT code and VASP agreed within 0.05 eV on a centre and 1 point on a share nine times in ten, but another choice of orbitals often changes a share by 10 to 60% of itself, and typically moves a centre by 0.1 eV, or by 0.3 for an early metal's d and 0.7 for a metal's p."}, "notes": ["Our DFT code projects the states on free atoms' orbitals, made orthogonal by Löwdin's method, and our own script averages over energy, so counts and shares are approximate.", "A shell's centre is the mean energy of the middle 80% of its filled states, over all its element's atoms, and its marks are the means around their 10% and 90% points. Its count includes its share of the bonds, so a formally empty shell has one too.", "Energies are from the valence-band top, and states are counted down to −12 eV, or −17 for Hf 5d and S 3p. A shell may have gaps between its marks, so its centre is a mean and needn't be a level. Weight in a distant band can pull a mark far out, and the centre too.", "The shares of the highest filled and the lowest empty state are means over any states that are degenerate with them. Those within 0.3 eV can differ, since a flatter band nearby can outweigh that state.", "The rest of the states lies in shells that aren't named, such as most elements' outer s, or in no orbital, as between the atoms. Most metals' empty p shells aren't projected on, so their neighbours' counts and shares take in part of that weight.", "These states are calculated without spin–orbit coupling, which would split Hf 5d.", "The remaining notes are on the crystal's structure and ground state.", "r²SCAN puts Cu's and Ag's filled d levels too high, so such a compound's gap is typically 0.6 to 1.1 eV too narrow, and can close."], "caution": "The crystal's structure or ground state is in some doubt; see the notes after the results.", "values": {"filled_shells": {"Cu 3d": {"electrons_per_atom": 9.6, "centre_eV": -2.55, "lower_mark_eV": -4.2, "upper_mark_eV": -1.0}, "Hf 5d": {"electrons_per_atom": 2.7, "centre_eV": null, "lower_mark_eV": null, "upper_mark_eV": -1.5}, "S 3p": {"electrons_per_atom": 4.8, "centre_eV": -3.5, "lower_mark_eV": -5.4, "upper_mark_eV": -1.1}}, "shares_within_0.3_eV_of_the_valence_band_top_percent": {"S 3p": 59, "Cu 3d": 36, "Hf 5d": 3, "the rest": 2}, "shares_within_0.3_eV_of_the_conduction_band_bottom_percent": {"Hf 5d": 73, "S 3p": 13, "Cu 3d": 2, "the rest": 11}, "shares_of_the_highest_filled_state_percent": {"S 3p": 65, "Cu 3d": 34, "the rest": 1}, "shares_of_the_lowest_empty_state_percent": {"Hf 5d": 70, "S 3p": 11, "Cu 3d": 4, "the rest": 15}}, "structure": {"cell": {"a": 3.677, "b": 12.966, "c": 9.718}, "sites": [["Na", "4c", 0, 0.2509, 0.25], ["Cu", "4c", 0, 0.5324, 0.25], ["Hf", "4a", 0, 0, 0], ["S", "4c", 0, 0.9243, 0.25], ["S", "8f", 0, 0.3696, 0.5571]], "relaxed_in": "r²SCAN", "starting_structure": "a calculated one from the Open Quantum Materials Database"}, "ground_state": {"method": "r²SCAN", "program": "our DFT code", "energy_above_hull_meV_per_atom": 7, "magnetic_order": "none"}, "notes_on_the_results": {"notes": ["Part of Hf 5d lies far down, among the s bands, which pull its lower mark down to −11.9 eV, and can pull its centre too, which comes out at −4.48 eV, so neither is given as a value.", "The remaining notes are on the crystal's structure and ground state.", "The crystal lies 7 meV per atom above another structure of this formula, one built by analogy with a form of NaCuHfSe₃, in space group Pnma."]}, "run_times": {"this_property": ["Our DFT code, r²SCAN single point with density of states (12 atoms, 192 k-points, 1,536-point k-mesh for the density of states): 31 s on 16 vCPUs (AMD EPYC)."]}}